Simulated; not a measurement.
{"formula": "CaAsP2", "space_group": "P-1", "property": "relaxed structure and formation energy", "method": {"name": "r²SCAN", "program": "dft", "known_error": "On compounds other than oxides and halides in our tests, it missed measured formation enthalpies by 0.06 eV per atom and volumes by 1.6% on average. Its competing phases and elements may have used one too. Put on one zero, their energies agreed within 0.13 meV per atom in nine of ten, but about one magnetic run in fifty ended in another state."}, "notes": ["DFT took every step of the relaxation. No distortion of lower symmetry was looked for, except any that an order of spins or orbitals brings, so the crystal may be unstable against one.", "The hull is built from a list of measured and predicted phases of these elements, in the same method. Most of those were relaxed by a learned potential and then loosely by DFT, which in a few left the potential's cell as it was.", "A label such as P1 counts that element's sites, in the structure's order.", "The formation energy is relative to fcc Ca, black As (not its usual form) and black P (measured enthalpies usually start from red P or else from white P, which lies higher).", "Our list of phases has no other structure of this formula, so none was compared."], "caution": "Some of these results are doubtful; see the notes after them.", "structure": {"cell": {"a": 5.667, "b": 5.746, "c": 5.797, "alpha": 69.44, "beta": 79.84, "gamma": 75.61}, "sites": [["Ca", "2i", 0.1826, 0.1389, 0.1477], ["As", "2i", 0.3597, 0.6883, 0.8885], ["P", "2i", 0.0972, 0.302, 0.5975], ["P", "2i", 0.4883, 0.3042, 0.513]], "relaxed_in": "r²SCAN", "before_relaxation": {"source": "a calculated one, made by putting other elements into a structure from the Materials Project or the Crystallography Open Database and relaxing it with the learned potential PET-OMat", "space_group": "P-1", "cell": {"a": 5.716, "b": 5.742, "c": 5.814, "alpha": 69.1, "beta": 79, "gamma": 75.05}, "sites": [["Ca", "2i", 0.1842, 0.1429, 0.1471], ["As", "2i", 0.3545, 0.6908, 0.8886], ["P", "2i", 0.0954, 0.3002, 0.5995], ["P", "2i", 0.4868, 0.3019, 0.5169]]}}, "values": {"formation_energy_eV_per_atom": -0.717, "energy_above_hull_meV_per_atom": 9, "cohesive_energy_eV_per_atom": 3.65, "band_gap_eV": 0.0, "states_at_fermi_level_per_eV_per_atom": 0.006, "unenhanced_sommerfeld_coefficient_mJ_per_K2_per_mol_of_atoms": 0.014, "density_g_per_cm3": 3.45, "volume_Å3_per_atom": 21.29, "magnetic_order": "none", "dimensions_of_bonding": 3, "is_polar": false, "nearest_neighbours_Å": {"P–P": 2.19, "As–P": 2.32, "Ca–As": 2.95}, "neighbours": {"Ca": "4 As at 2.95 to 3.31 Å and 4 P at 2.99 to 3.11 Å [1 more P at 3.45 Å]", "As": "1 P at 2.32 Å, 1 As at 2.44 Å (P–As–As 99°) and 4 Ca at 2.95 to 3.31 Å", "P1": "2 P at 2.19 and 2.25 Å (106° apart) and 3 Ca (1 at 2.99, 1 at 3.08 and 1 at 3.11 Å)", "P2": "2 P at 2.19 and 2.24 Å, 1 As at 2.32 Å and 1 Ca at 3.04 Å"}, "shortest_distances_of_other_pairs_Å": {"Ca–Ca": 3.82}, "lowest_mixture_of_other_formulas": [{"formula": "CaP3", "space_group": "P-1", "share_of_atoms": 0.667, "formation_energy_eV_per_atom": -0.753, "structure_is_from": "the Materials Project"}, {"formula": "CaAs3", "space_group": "P-1", "share_of_atoms": 0.333, "formation_energy_eV_per_atom": -0.675, "structure_is_from": "the Materials Project"}], "energy_above_that_mixture_meV_per_atom": 9}, "notes_on_the_results": {"notes": ["The states at the Fermi level are averaged over about 0.1 eV. The mesh of k-points doesn't resolve so few, so they and the Sommerfeld coefficient are only rough.", "Through its 4 P, Ca shares edges with 2 Ca, and corners with 2 Ca (Ca–P–Ca 145°). That count leaves out As.", "Started from a learned potential's guess instead, DFT relaxes the crystal into another form, which isn't clearly lower.", "The relaxed crystal is itself among the listed phases, one from OQMD.", "No moments survive from a start with parallel spins.", "Any gap is under 0.05 eV, as the valence and conduction bands touch or nearly do. They are at most 0.03 eV apart.", "Its bands, in r²SCAN, touch or overlap only slightly, and that functional can close a real gap."]}, "run_times": {"relaxation_and_ground_state": ["The learned potential PET-MAD, first guess at the structure, which DFT may not use (8 atoms): 14 s on 4 vCPUs (AMD EPYC).", "r²SCAN single point, 5 runs (8 atoms): from 8 s (80 k-points, light settings) to 15 s (60 k-points, spin-polarised) on 4 vCPUs (AMD EPYC), summing to 63 s.", "r²SCAN single point, 4 runs (8 atoms): from 8 s (240 k-points) to 15 s (576 k-points) on 16 vCPUs (AMD EPYC), summing to 47 s.", "r²SCAN relaxation, 3 runs (8 atoms): from 9 s (96 k-points, 5 steps) to 16 s (240 k-points, 9 steps) on 16 vCPUs (AMD EPYC), summing to 40 s.", "r²SCAN single point with band energies (8 atoms, 144 k-points, bands at 388 k-points): 25 s on 16 vCPUs (Intel Xeon).", "r²SCAN single point with band energies (8 atoms, 144 k-points, bands at 7 k-points): 11 s on 4 vCPUs (AMD EPYC).", "Together these used 36 vCPU-minutes."]}}